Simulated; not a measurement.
{"formula": "C24H20Cl2N4", "space_group": "P-1", "property": "refractive index and optical absorption", "method": {"name": "r²SCAN+rVV10 by independent particles, moved to HSE06's gap, without excitons, local fields, phonons or spin–orbit coupling", "program": "dft", "known_error": "In our tests on three crystals of molecules or rare-gas atoms the refractive index was 6 to 9% too high, partly because their relaxed cells are denser than the measured ones."}, "notes": ["Local fields, which are strong in a molecule or a molecular ion, would lower the index most along its bonds, and can halve the birefringence.", "The onsets rest on HSE06's gap, which is too narrow in such crystals, and leave out excitons, which lower a real edge and so take back much of that error, or reverse it. In our two tests, that gap lay 0.3 and 0.4 eV above the measured edge of absorption.", "Coordinates of k are in the reciprocal axes of the conventional cell.", "The remaining notes are on the crystal's structure and ground state.", "In a crystal of molecules, the gap in r²SCAN+rVV10 was typically 35 to 45% narrower than by G₀W₀ in our tests."], "structure": {"cell": {"a": 4.2, "b": 7.043, "c": 16.862, "alpha": 84.42, "beta": 85.28, "gamma": 76.84}, "sites": [["C", "2i", 0.0316, 0.2781, 0.329], ["C", "2i", 0.0251, 0.8941, 0.6995], ["C", "2i", 0.1156, 0.5471, 0.7107], ["C", "2i", 0.1913, 0.8113, 0.0725], ["C", "2i", 0.23, 0.2725, 0.3969], ["C", "2i", 0.3021, 0.5444, 0.7763], ["C", "2i", 0.3409, 0.4421, 0.0933], ["C", "2i", 0.3302, 0.728, 0.8004], ["C", "2i", 0.3628, 0.6259, 0.1168], ["C", "2i", 0.446, 0.4062, 0.4953], ["C", "2i", 0.4583, 0.3696, 0.8187], ["C", "2i", 0.489, 0.2694, 0.1333], ["H", "2i", -0.0106, 0.2161, 0.9653], ["H", "2i", 0.083, 0.4112, 0.691], ["H", "2i", 0.1977, 0.4388, 0.0429], ["H", "2i", 0.0673, 0.9181, 0.1142], ["H", "2i", 0.3649, 0.8774, 0.0334], ["H", "2i", 0.2887, 0.3748, 0.5479], ["H", "2i", 0.3519, 0.127, 0.4222], ["H", "2i", 0.3399, 0.7168, 0.5072], ["H", "2i", 0.4355, 0.2312, 0.7989], ["H", "2i", 0.4651, 0.1292, 0.116], ["N", "2i", 0.1919, 0.9006, 0.7604], ["N", "2i", 0.2575, 0.4282, 0.4255], ["Cl", "2i", 0.1306, 0.88, 0.3516]], "relaxed_in": "r²SCAN+rVV10", "starting_structure": "a measured one from the Crystallography Open Database"}, "values": {"refractive_index_at_long_wavelengths": 1.92, "electronic_permittivity": 3.67, "refractive_index_at_589_nm": 2.02, "refractive_index_at_589_nm_by_polarisation": {"at 38° from a": 1.56, "at 8° from b": 2.01, "at 37° from c": 2.39}, "birefringence_at_long_wavelengths": 0.668, "birefringence_at_589_nm": 0.832, "abbe_number": 11, "onset_of_direct_absorption_at_1_per_μm_eV": 3.38, "onset_above_band_gap_eV": 0.18, "onset_of_direct_absorption_at_10_per_μm_eV": 3.42, "direct_absorption_at_589_nm_per_μm": 0, "efficiency_of_an_ideal_solar_cell_0.5_μm_thick_by_direct_absorption_percent": 1.7}, "ground_state": {"method": "r²SCAN+rVV10", "program": "dft", "energy_above_hull_meV_per_atom": 251, "magnetic_order": "none"}, "notes_on_the_results": {"notes": ["Every transition is moved up by 0.71 eV, which makes the least direct gap 3.38 eV, as in HSE06. The band gap in HSE06 is 3.21 eV, and without phonons nothing is absorbed between the two.", "The transition across r²SCAN+rVV10's least direct gap, at the zone-boundary point k = (0.5, 0.5, 0), is allowed: its Kane energy 2|p|²/m is 1.64 eV, as a mean over polarisations.", "Some polarisation reaches 1 per μm at 3.38 eV, and at 3.56 eV all of them do, a spread of 0.18 eV. The first polarisation lies at 38° from c and the last at 49° from a, 89° apart.", "Up to 10 eV, the mean ε₂, smoothed by 0.1 eV, has 6 peaks, of which the lowest in energy and the most prominent are 3.4 at 4.1 eV, 5.1 at 4.6 eV, 2.2 at 6.1 eV and 1.7 at 7.7 eV.", "The remaining notes are on the crystal's structure and ground state.", "Its volume ends 8% smaller than in the measured structure from which it began. The calculation leaves out thermal and zero-point expansion."]}, "run_times": {"this_property": ["HSE06 single point with band energies (50 atoms, 24 k-points, bands at 6 k-points): 38 s on 32 vCPUs (AMD EPYC).", "r²SCAN+rVV10 single point with independent-particle optics (50 atoms, 40 k-points, 20-point k-mesh for the optics, 194 bands, k·p interpolation between the k-points): 30 s on 16 vCPUs (AMD EPYC).", "r²SCAN+rVV10 single point with independent-particle optics (50 atoms, 40 k-points, 1 k-point for the optics, 70 empty bands): 24 s on 16 vCPUs (AMD EPYC).", "Together these used 35 vCPU-minutes."]}}